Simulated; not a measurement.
{"formula": "VBrCl3", "space_group": "P2_1/m", "property": "orbital make-up of the electronic states", "method": {"name": "r²SCAN+U+rVV10 (U = 1 eV on V), with Löwdin's projections of the states", "program": "our DFT code", "known_error": "In our tests on eleven compounds of Cr to Ni, VASP's U, which acts on other orbitals than our DFT code's, gave the d states 1 to 9 points more of the valence edge, in one made the lowest empty state another band's, and moved the d states' centre up by up to 0.4 eV and the anion's p down by up to 0.6 in the five where those were compared, while another choice of orbitals often changes a share by 10 to 60% of itself."}, "notes": ["Our DFT code projects the states on free atoms' orbitals, made orthogonal by Löwdin's method, and our own script averages over energy, so counts and shares are approximate.", "A shell's centre is the mean energy of the middle 80% of its filled states, over all its element's atoms, and its marks are the means around their 10% and 90% points. Its count includes its share of the bonds, so a formally empty shell has one too.", "Energies are from the valence-band top, and states are counted down to −17 eV. A shell may have gaps between its marks, so its centre is a mean and needn't be a level. Weight in a distant band can pull a mark far out, and the centre too.", "The U lowers the filled states of the shell that it acts on and raises the empty ones, so these figures depend on its size.", "The shares of the highest filled and the lowest empty state are means over any states that are degenerate with them. Those within 0.3 eV can differ, since a flatter band nearby can outweigh that state.", "The rest of the states lies in shells that aren't named, such as most elements' outer s, or in no orbital, as between the atoms. Most metals' empty p shells aren't projected on, so their neighbours' counts and shares take in part of that weight.", "These states are calculated without spin–orbit coupling, which would split Br 4p.", "The remaining notes are on the crystal's structure and ground state.", "In our tests on five chlorides and bromides, the gap in r²SCAN with a U was up to 1.5 eV too narrow.", "r²SCAN+U+rVV10 can choose the wrong magnetic order, or give one to a crystal that really has none.", "A U can give moments to a compound with one d electron that really has none, as it does the metal SrVO₃, and VO₂, whose ions really pair."], "caution": "The crystal's structure or ground state is in some doubt; see the notes after the results.", "structure": {"cell": {"a": 5.398, "b": 7.49, "c": 7.316, "beta": 89.63}, "sites": [["V", "2e", 0.2458, 0.25, 0.2431], ["Br", "2e", 0.4895, 0.25, 0.4969], ["Cl", "2e", 0.4872, 0.25, 0.0098], ["Cl", "4f", 0.012, 0.0191, 0.2471]], "relaxed_in": "r²SCAN+U+rVV10 (U = 1 eV on V)", "starting_structure": "a calculated one from the Alexandria database"}, "values": {"filled_shells": {"V 3d": {"electrons_per_atom": 3.5, "centre_eV": -3.23, "lower_mark_eV": null, "upper_mark_eV": -0.5}, "Br 4p": {"electrons_per_atom": 5.2, "centre_eV": -2.48, "lower_mark_eV": -3.8, "upper_mark_eV": -1.4}, "Cl 3p": {"electrons_per_atom": 5.3, "centre_eV": -3.17, "lower_mark_eV": -4.3, "upper_mark_eV": -1.9}}, "shares_within_0.3_eV_of_the_valence_band_top_percent": {"V 3d": 50, "Cl 3p": 30, "Br 4p": 19, "the rest": 1}, "shares_within_0.3_eV_of_the_conduction_band_bottom_percent": {"V 3d": 70, "Cl 3p": 20, "Br 4p": 8, "the rest": 1}, "shares_of_the_highest_filled_state_percent": {"V 3d": 46, "Cl 3p": 32, "Br 4p": 22, "the rest": 1}, "shares_of_the_lowest_empty_state_percent": {"V 3d": 73, "Cl 3p": 19, "Br 4p": 7, "the rest": 2}}, "ground_state": {"method": "r²SCAN+U+rVV10", "program": "our DFT code", "energy_above_hull_meV_per_atom": 103, "magnetic_order": "antiferromagnetic"}, "notes_on_the_results": {"notes": ["Part of V 3d lies far down, among the s bands, which pull its lower mark down to −6.1 eV, so that isn't given as a value.", "The remaining notes are on the crystal's structure and ground state.", "The crystal's relaxation moved far from the starting structure.", "The electrons with a U may settle in several states, and this is the lowest that a search found in this cell."]}, "run_times": {"this_property": ["Our DFT code, r²SCAN+U+rVV10 single point with density of states (20 atoms, 4×4×4 k-mesh, 8×8×8 k-mesh for the density of states, spin-polarised): 5.7 min on 16 vCPUs (Intel Xeon)."]}}